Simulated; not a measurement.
{"formula": "Cs2GdScS4", "space_group": "P-3m1", "property": "magnetic ground state among collinear orders", "method": {"name": "r²SCAN+rVV10", "program": "dft", "known_error": "On compounds whose moments are Gd's in our tests, it told rightly whether a magnet has a net moment or is an antiferromagnet in 74 of 88, and gave a net moment to 14 of the 68 antiferromagnets. Its competing phases and elements may have used any of our builds. Put on one zero, their energies agreed within 0.13 meV per atom in nine of ten, but about one magnetic run in fifty ended in another state."}, "notes": ["The moments are spins alone, and a site's is that within a sphere whose radius is about 0.4 of its atom's shortest bond.", "The gap in r²SCAN+rVV10 is typically 20 to 30% too narrow, by our tests.", "The nearest spins form triangles, whose three spins can't all be opposed. So a non-collinear order, which this search leaves out, may be lower."], "caution": "Some of these results are doubtful; see the notes after them.", "values": {"magnetic_order": "antiferromagnetic", "kind_of_order_is_decided_in_this_method": true, "net_moment_μB_per_formula_unit": 0.0, "site_moments_μB": {"Gd": [6.96, -6.96]}, "list_of_orders": [{"order": "the ground state's order (spins opposed in 2/3 of the Gd–Gd pairs at 3.98 Å, 2/3 at 6.89 Å and none at 15.94 Å)", "energy_meV_per_magnetic_atom": -1.7}, {"order": "spins opposed in 2/3 of the Gd–Gd pairs at 3.98 Å, 2/3 at 6.89 Å and all at 15.94 Å", "energy_meV_per_magnetic_atom": -1.7}, {"order": "spins opposed in 2/3 of the Gd–Gd pairs at 3.98 Å, 1/3 at 6.89 Å and all at 15.94 Å", "energy_meV_per_magnetic_atom": -1.5}, {"order": "spins opposed in none of the Gd–Gd pairs at 3.98 Å, none at 6.89 Å and all at 15.94 Å", "energy_meV_per_magnetic_atom": 0.0}, {"order": "parallel spins", "energy_meV_per_magnetic_atom": 0}]}, "structure": {"cell": {"a": 3.981, "c": 15.936}, "sites": [["Cs", "2d", "1/3", "2/3", 0.2559], ["Gd", "1a", 0, 0, 0], ["Sc", "1b", 0, 0, 0.5], ["S", "2d", "1/3", "2/3", 0.584], ["S", "2d", "1/3", "2/3", 0.9039]], "relaxed_in": "r²SCAN+rVV10", "starting_structure": "a calculated one from the Open Quantum Materials Database"}, "ground_state": {"method": "r²SCAN+rVV10", "program": "dft", "energy_above_hull_meV_per_atom": 17}, "notes_on_the_results": {"notes": ["By their coarse meshes of k-points, the list's energies can be several meV off.", "Spins are opposed in 2/3 of the Gd–Gd pairs at 3.98 Å. The spins form alternating (100) layers, 3.4 Å apart.", "This is the lowest state found from five collinear starts. The list's distances and energies, per Gd, are from rougher runs with fewer k-points, on the structure relaxed from parallel spins. With the full k-points, and relaxed only where that promised a gain, this state lies 1.5 meV per Gd below parallel spins. Relaxing this order promised next to no gain, so its structure is the one to which the parallel start relaxed."]}}